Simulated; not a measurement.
{"formula": "BiSI", "space_group": "Pnma", "property": "relaxed structure and ground state", "method": {"name": "BEEF-vdW", "program": "VASP 6.6.1", "in_general": "The crystal is relaxed with density functional theory in VASP, a plane-wave PAW code, using BEEF-vdW, a nonlocal van der Waals functional that was trained on molecules, solids and surfaces, with spin. DFT starts from a learned potential's guess (PET-MAD or PET-OMat) where that lies near the starting structure, and from the starting structure too where the guess goes far. A few collinear magnetic orders are tried wherever a moment survives, and the relaxation keeps the starting symmetry unless such an order lowers it. All this is at 0 K, for perfectly ordered crystals, without zero-point energy, spin–orbit coupling or a Hubbard U. VASP gives the energies, forces and stresses, and our own optimiser moves the atoms and the cell, with the stress corrected for the finite cutoff.", "caveats": ["Spin–orbit coupling, which is left out, may narrow this gap. In our tests on 266 insulators with bismuth, pooled over methods from PBE and r²SCAN to hybrids and G₀W₀, it took 0.45 eV off the gap in the median, and up to 1.7."]}, "structure": {"cell": {"a": 9.024, "b": 4.245, "c": 11.168}, "sites": [["Bi", "4c", 0.1078, 0.25, 0.1235], ["S", "4c", 0.3404, 0.25, 0.4653], ["I", "4c", 0.5234, 0.25, 0.8165]], "relaxed_in": "BEEF-vdW", "starting_structure": "a measured one from the Crystallography Open Database", "before_relaxation": {"space_group": "Pnma", "cell": {"a": 8.46, "b": 4.14, "c": 10.15}, "sites": [["Bi", "4c", 0.13, 0.25, 0.127], ["S", "4c", 0.325, 0.25, 0.46], ["I", "4c", 0.48, 0.25, 0.82]]}}, "values": {"volume_Å3_per_atom": 35.65, "density_g_per_cm3": 5.71, "formation_energy_eV_per_atom": -0.433, "band_gap_eV": 1.92, "least_direct_gap_eV": 1.96, "magnetic_order": "none"}, "measured": ["Measured at an unlisted temperature: a = 8.460 Å, b = 4.140 Å and c = 10.150 Å (Dönges, Zeitschrift für anorganische und allgemeine Chemie 263, 112, 1950; COD 1535800). The relaxed volume is 20.3% larger. In the measured cell, the relaxed fractional coordinates put every atom within 0.37 Å of its measured place."], "notes_on_the_results": {"notes": ["Relaxed BiSI: space group Pnma, 12 atoms in the primitive cell, 35.65 Å³ per atom, 5.71 g/cm³", "Neighbours: Bi has 3 S (1 at 2.61 and 2 at 2.80 Å) and 2 I at 3.25 Å. S has 3 Bi (1 at 2.61 and 2 at 2.80 Å). I has 2 Bi at 3.25 Å (82° apart). The shortest Bi–Bi distance is 3.99 Å.", "The strongest bonds, judged by their lengths, form chains, and the shortest contact between those is S–I at 3.76 Å.", "DFT ends in this structure both from the starting structure and from a learned potential's guess.", "Formation energy: −0.433 eV per atom, from rhombohedral Bi (space group R-3m), orthorhombic S₈ (space group Fddd) and solid I₂ (space group Cmce).", "Magnetism: no moments survive from a start with parallel spins.", "Band gap (BEEF-vdW): 1.92 eV, indirect, from a point near k = (0.44, 0.14, 0) to a point near k = (0.31, 0, 0.39). The least direct gap is 1.96 eV, at a point near k = (0.22, 0, 0.33). Spin–orbit coupling, which is left out, may narrow this gap. In our tests on 266 insulators with bismuth, pooled over methods from PBE and r²SCAN to hybrids and G₀W₀, it took 0.45 eV off the gap in the median, and up to 1.7. Here k is in the reciprocal axes of the conventional cell."]}, "run_times": {"this_calculation": ["VASP, BEEF-vdW single point, 2 runs (12 atoms, spin-polarised, light settings): 45 s (16 k-points) and 63 s (12 k-points) on 16 vCPUs.", "The learned potential PET-OMat, finite-difference Hessian to precondition DFT's relaxation, 4 runs (12 atoms): 7 to 9 s each on 4 vCPUs (Intel Xeon), summing to 33 s.", "VASP, BEEF-vdW relaxation, 4 runs (12 atoms): from 2.4 min (8 k-points, 3 steps) to 9.3 min (8 k-points, 10 steps) on 16 vCPUs, summing to 23 min.", "VASP, BEEF-vdW single point with band energies (12 atoms, 24 k-points, bands at 117 k-points): 6.7 min on 16 vCPUs (AMD EPYC).", "Together these used 8.4 vCPU-hours."]}}